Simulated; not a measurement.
{"formula": "Li2YAtO6", "space_group": "R-3", "property": "refractive index and optical absorption", "method": {"name": "r²SCAN by independent particles, moved to HSE06's gap, without excitons, local fields, phonons or spin–orbit coupling", "program": "dft", "known_error": "In our tests on 54 crystals with direct gaps over 1.2 eV, it missed the refractive index measured below the gap by 3% on average, while Abbe numbers were about a quarter too high, and absorption near the edge was often only half the measured."}, "notes": ["If p, d or f levels of At form a band edge, spin–orbit coupling mixes them, which can brighten a weak or forbidden transition, though not one that parity forbids.", "The onsets share the error of HSE06's gap. In our tests on 150 semiconductors to which it gave 1 to 4 eV, HSE06 missed the measured gap by 0.3 eV on average, and was up to about 1 eV too narrow in ionic ones.", "Coordinates of k are in the reciprocal axes of the conventional cell.", "The remaining notes are on the crystal's structure and ground state.", "Nearly all the compounds of At from which the hull is built are copies of like elements' compounds, so a missing competing phase is likelier than usual.", "Spin–orbit coupling, left out unless a result names it, is strong in At. In our r²SCAN tests it raised four astatides' formation energies by 0.2 eV per At atom, lowered KAtF₄'s by as much, and narrowed the astatides' gaps by up to 0.9 eV.", "The gap in r²SCAN is typically 20 to 30% too narrow, by our tests."], "structure": {"cell": {"a": 5.265, "c": 15.36}, "sites": [["Li", "6c", 0, 0, 0.2025], ["Y", "3a", 0, 0, 0], ["At", "3b", 0, 0, 0.5], ["O", "18f", 0.0121, 0.3634, 0.2392]], "relaxed_in": "r²SCAN", "starting_structure": "a guess, made by putting other elements into another crystal's structure, with its cell estimated from like compounds, by learned potentials and a fit to DFT's volumes"}, "values": {"refractive_index_at_long_wavelengths": 1.96, "electronic_permittivity": 3.85, "refractive_index_at_589_nm": 2.03, "birefringence_at_long_wavelengths": 0.005, "birefringence_at_589_nm": 0.003, "abbe_number": 17, "onset_of_direct_absorption_at_1_per_μm_eV": 3.26, "onset_above_band_gap_eV": 0.23, "onset_of_direct_absorption_at_10_per_μm_eV": 3.64, "direct_absorption_at_589_nm_per_μm": 0, "efficiency_of_an_ideal_solar_cell_0.5_μm_thick_by_direct_absorption_percent": 2.3}, "ground_state": {"method": "r²SCAN", "program": "dft", "energy_above_hull_meV_per_atom": 62, "magnetic_order": "none"}, "notes_on_the_results": {"notes": ["Every transition is moved up by 1.13 eV, which makes the least direct gap 3.24 eV, as in HSE06. The band gap in HSE06 is 3.03 eV, and without phonons nothing is absorbed between the two.", "The transition across r²SCAN's least direct gap, at the zone-boundary point k = (0, 0.5, 1), is forbidden or nearly so: its Kane energy 2|p|²/m is under 0.01 eV. No transition at that point up to 3.0 eV higher has a mean Kane energy of 1 eV.", "The polarisations' onsets lie close together: their spread, from where one reaches 1 per μm to where all do, is 0.01 eV.", "Up to 10 eV, the mean ε₂, smoothed by 0.1 eV, has peaks of 3.2 at 4.3 eV and 7.5 at 8.5 eV.", "Sunlight (AM1.5G) offers 1.7 mA/cm² above the band gap of 3.03 eV, of which a film 500 nm thick on a mirror, with no reflection at its front, absorbs 0.9 by direct transitions. With only the radiative loss of a perfect absorber with that gap, a film's efficiency would be 2.3%.", "Spin–orbit coupling, which is left out, widens the band gap by 0.06 eV, but hardly changes the least direct one."]}, "run_times": {"this_property": ["HSE06 single point with band energies (10 atoms, 81 k-points, bands at 4 k-points): 30 s on 16 vCPUs (Intel Xeon).", "r²SCAN single point with independent-particle optics, 2 runs (10 atoms, 162 k-points): 13 s (1 k-point for the optics, 20 empty bands) and 11 min (34 empty bands, k·p interpolation between the k-points) on 4 vCPUs (Intel Xeon).", "Together these used 54 vCPU-minutes."]}}